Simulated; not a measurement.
{"material": "amorphous Al₀.₅Si₀.₅N₁.₁₇ on Si", "family": "amorphous insulators on silicon, germanium and other cubic channels", "design": {"channel": "Si", "host": "Al", "guest": "Si", "share": 0.5, "nitrogen": 1}, "what": "one cell of amorphous Al₀.₅Si₀.₅N₁.₁₇", "formula": "Al30N70Si30", "method": "Quenched from the melt with the learned potential PET-MAD, which also gave the vibrations, and relaxed with its cell in r²SCAN (our DFT code). The gap with vibrations is from one snapshot, so its difference from the gap at rest is noisy. A gap is at Γ. It passes over one filled level for every 20 anions, and up to as many empty ones that are spread over fewer than ten atoms. The optical permittivity is from r²SCAN in VASP.", "check_against_measurements": {"summary": "This method failed its check, against internal photoemission from one group on 12 channels and photoemission from seven groups on silicon. Between channels, a change in the insulator's conduction edge over the channel's valence edge was 0.68 eV off (root mean square), where 0.5 was allowed and predicting no change gives 0.70. A change of insulator was 0.69 eV off for electrons, against 0.64, and 0.87 for holes, against 0.92. Without silica, both were about twice as far off as predicting no change. Against internal photoemission, the conduction edges of insulators other than silica lay 0.5 eV too low on silicon, on average, and 0.5 eV too high on germanium. Barriers for holes were 0.7 eV too high on average, and Al₂O₃'s and HfO₂'s on silicon 0.9 to 2.3 eV too high. Nine of the alloy channels weren't compared, SiGe among them. The channel's gap, which the barrier for electrons subtracts, is unchecked, as are the density, the permittivity and the bonds.", "properties": {}}, "caveats": ["By our own rule, a cell is partly crystallised if its cations' strongest Bragg peak is over half a perfect crystal's. Glassy ones have 0.15 to 0.4 of it, and some lie between.", "The hybrid's gaps of these glasses can miss those of real films by about 2 eV either way. Silica's is 9.9 eV against a measured 8.9 (Afanas'ev and Stesmans, 2000)."], "quench_ps": 13.8, "partly_crystallised": false, "density_g_cm3": 2.876, "optical_permittivity_zz": 4.012, "gap_ev": {"r2scan": 3.075, "hse06": 3.881, "dielectric_dependent_pbe0": 4.616, "dielectric_dependent_pbe0_with_vibrations": 4.263}, "cations": {"Al": {"anions_around": 4.0, "median_bond_angstrom": 1.901}, "Si": {"anions_around": 4.0, "median_bond_angstrom": 1.739}}, "largest_force_left_ev_angstrom": 0.033, "structure_from_learned_potential": {"lattice_angstrom": [[11.541, 0.0, 0.0], [0.0, 11.541, 0.0], [0.0, 0.0, 11.541]], "sites_fractional": [["Si", 0.7661, 0.6782, 0.4302], ["N", 0.3714, 0.9241, 0.057], ["N", 0.9265, 0.0072, 0.9017], ["Al", 0.1576, 0.5539, 0.392], ["Al", 0.833, 0.7884, 0.6577], ["Al", 0.6279, 0.0556, 0.3237], ["N", 0.0201, 0.279, 0.5914], ["N", 0.1364, 0.0232, 0.1095], ["Si", 0.7457, 0.2792, 0.7275], ["N", 0.8136, 0.5582, 0.5036], ["N", 0.1288, 0.2715, 0.3448], ["Al", 0.9155, 0.4818, 0.3134], ["N", 0.155, 0.8064, 0.9777], ["N", 0.5539, 0.7265, 0.9558], ["Si", 0.0183, 0.9878, 0.189], ["N", 0.0672, 0.8683, 0.2805], ["N", 0.5431, 0.2539, 0.1046], ["N", 0.7121, 0.8843, 0.9484], ["Al", 0.3176, 0.0768, 0.3178], ["N", 0.5819, 0.4459, 0.4603], ["N", 0.0125, 0.6819, 0.1486], ["N", 0.7352, 0.3389, 0.0493], ["Si", 0.6893, 0.6029, 0.2095], ["N", 0.208, 0.4024, 0.7735], ["Si", 0.4522, 0.2092, 0.2066], ["Si", 0.2094, 0.1518, 0.0752], ["N", 0.8285, 0.153, 0.717], ["Al", 0.1984, 0.8586, 0.3812], ["N", 0.9724, 0.5345, 0.7244], ["N", 0.3461, 0.6448, 0.9075], ["Al", 0.3564, 0.0105, 0.9232], ["N", 0.4975, 0.0168, 0.8466], ["Al", 0.8903, 0.6725, 0.0382], ["Si", 0.0898, 0.1688, 0.6649], ["Si", 0.4888, 0.9199, 0.5153], ["Si", 0.689, 0.21, 0.1192], ["N", 0.6568, 0.6639, 0.3391], ["Si", 0.699, 0.4716, 0.5465], ["Al", 0.6333, 0.8024, 0.0692], ["N", 0.2129, 0.4828, 0.2473], ["Si", 0.9472, 0.1104, 0.804], ["Al", 0.3008, 0.6179, 0.2479], ["Al", 0.611, 0.1071, 0.8959], ["N", 0.9863, 0.7428, 0.6337], ["Si", 0.8362, 0.1111, 0.3202], ["N", 0.1408, 0.5419, 0.0031], ["N", 0.1464, 0.4591, 0.5191], ["Si", 0.2805, 0.0439, 0.5739], ["Al", 0.2237, 0.2338, 0.8203], ["N", 0.1306, 0.2731, 0.107], ["N", 0.425, 0.3193, 0.3157], ["N", 0.9617, 0.1218, 0.2408], ["N", 0.8592, 0.5288, 0.9876], ["Si", 0.4842, 0.4847, 0.5705], ["N", 0.7713, 0.9734, 0.3161], ["Al", 0.2246, 0.8851, 0.1256], ["Si", 0.0351, 0.2556, 0.2225], ["Al", 0.2191, 0.5395, 0.8672], ["Si", 0.8107, 0.9866, 0.9966], ["Al", 0.4071, 0.2663, 0.4717], ["Al", 0.9697, 0.586, 0.5517], ["Al", 0.1115, 0.4375, 0.1151], ["N", 0.0092, 0.0448, 0.6714], ["N", 0.3216, 0.8801, 0.8232], ["Si", 0.1397, 0.6767, 0.0653], ["Al", 0.2718, 0.452, 0.6243], ["N", 0.6374, 0.2431, 0.8235], ["N", 0.2311, 0.1449, 0.6757], ["N", 0.6017, 0.5492, 0.6472], ["N", 0.4038, 0.9685, 0.6211], ["Si", 0.8725, 0.069, 0.6005], ["Al", 0.0451, 0.3862, 0.7375], ["N", 0.7412, 0.6992, 0.7687], ["N", 0.3055, 0.9248, 0.2773], ["N", 0.864, 0.7642, 0.3558], ["Si", 0.8731, 0.2845, 0.5166], ["Al", 0.0373, 0.8998, 0.5903], ["Al", 0.4943, 0.5898, 0.903], ["Si", 0.3626, 0.6717, 0.4669], ["N", 0.3383, 0.1255, 0.4626], ["N", 0.1759, 0.9432, 0.52], ["N", 0.715, 0.097, 0.0245], ["Si", 0.2487, 0.7602, 0.8568], ["Si", 0.8423, 0.4362, 0.0991], ["N", 0.4557, 0.7913, 0.4617], ["N", 0.7532, 0.7219, 0.1306], ["Al", 0.512, 0.47, 0.3212], ["N", 0.9665, 0.3877, 0.1809], ["Si", 0.677, 0.3652, 0.9], ["N", 0.4894, 0.0664, 0.2479], ["N", 0.5643, 0.4558, 0.9279], ["Si", 0.4318, 0.9366, 0.1925], ["Si", 0.996, 0.7287, 0.2928], ["N", 0.9327, 0.3694, 0.4188], ["N", 0.5577, 0.8098, 0.7292], ["Si", 0.6316, 0.6954, 0.658], ["N", 0.2737, 0.147, 0.9425], ["Al", 0.574, 0.4097, 0.0788], ["N", 0.4231, 0.6033, 0.3438], ["N", 0.1696, 0.6675, 0.775], ["Al", 0.2587, 0.3251, 0.2643], ["N", 0.9485, 0.7324, 0.886], ["N", 0.8558, 0.1428, 0.4719], ["Al", 0.5207, 0.7328, 0.3251], ["Si", 0.6484, 0.7908, 0.8537], ["N", 0.7943, 0.506, 0.2214], ["N", 0.9041, 0.9185, 0.1047], ["N", 0.5264, 0.8235, 0.1912], ["N", 0.0488, 0.225, 0.8056], ["N", 0.2307, 0.6987, 0.4008], ["N", 0.8553, 0.928, 0.5775], ["N", 0.0106, 0.6024, 0.3789], ["N", 0.6034, 0.9904, 0.4687], ["Al", 0.7421, 0.9061, 0.4654], ["Al", 0.8408, 0.545, 0.8305], ["N", 0.3683, 0.5816, 0.5819], ["Al", 0.4002, 0.7595, 0.03], ["Al", 0.0052, 0.8696, 0.9523], ["N", 0.7118, 0.7605, 0.5451], ["Al", 0.8126, 0.8444, 0.2262], ["N", 0.7548, 0.336, 0.5878], ["N", 0.7845, 0.399, 0.806], ["N", 0.3077, 0.1794, 0.1906], ["Si", 0.0244, 0.6744, 0.768], ["N", 0.272, 0.7185, 0.1344], ["N", 0.4023, 0.3622, 0.5926], ["Si", 0.0732, 0.3423, 0.4612], ["N", 0.5646, 0.5248, 0.1783], ["Si", 0.4481, 0.9146, 0.7529], ["N", 0.7189, 0.1856, 0.2643]]}, "structure_after_r2scan": {"lattice_angstrom": [[11.992, 0.055, 0.027], [0.055, 11.064, -0.024], [0.027, -0.024, 11.456]], "sites_fractional": [["Si", 0.7646, 0.6872, 0.424], ["N", 0.3633, 0.9298, 0.0564], ["N", 0.9277, 0.0146, 0.9128], ["Al", 0.1593, 0.5477, 0.3962], ["Al", 0.8252, 0.8005, 0.6674], ["Al", 0.6267, 0.064, 0.3211], ["N", 0.0306, 0.2729, 0.5899], ["N", 0.1305, 0.0255, 0.1154], ["Si", 0.7549, 0.2843, 0.7274], ["N", 0.8126, 0.554, 0.485], ["N", 0.1433, 0.2341, 0.3412], ["Al", 0.9114, 0.4838, 0.3231], ["N", 0.1531, 0.8109, 0.9777], ["N", 0.5532, 0.7257, 0.9539], ["Si", 0.0157, 0.9827, 0.1935], ["N", 0.0645, 0.8685, 0.2909], ["N", 0.545, 0.2581, 0.1144], ["N", 0.7062, 0.8965, 0.9387], ["Al", 0.2598, 0.0953, 0.3188], ["N", 0.587, 0.4348, 0.4517], ["N", 0.018, 0.6764, 0.1505], ["N", 0.731, 0.3442, 0.0497], ["Si", 0.6901, 0.6076, 0.2098], ["N", 0.2135, 0.4034, 0.7637], ["Si", 0.4486, 0.2038, 0.2054], ["Si", 0.2069, 0.1532, 0.0704], ["N", 0.8545, 0.1737, 0.7217], ["Al", 0.1998, 0.8554, 0.3777], ["N", 0.9737, 0.534, 0.7168], ["N", 0.3437, 0.6457, 0.9051], ["Al", 0.361, 0.0149, 0.9207], ["N", 0.499, 0.0134, 0.8504], ["Al", 0.893, 0.6784, 0.045], ["Si", 0.0908, 0.1569, 0.6661], ["Si", 0.4591, 0.9598, 0.4889], ["Si", 0.6862, 0.2144, 0.1263], ["N", 0.6565, 0.6838, 0.3348], ["Si", 0.7018, 0.4658, 0.5346], ["Al", 0.6268, 0.8084, 0.0671], ["N", 0.2066, 0.481, 0.246], ["Si", 0.954, 0.1172, 0.8128], ["Al", 0.2974, 0.6181, 0.2534], ["Al", 0.6255, 0.0827, 0.8973], ["N", 0.9759, 0.7542, 0.6345], ["Si", 0.832, 0.1089, 0.3291], ["N", 0.1409, 0.5378, 0.9967], ["N", 0.1798, 0.4294, 0.5023], ["Si", 0.2832, 0.0357, 0.58], ["Al", 0.2252, 0.2356, 0.8155], ["N", 0.1197, 0.2698, 0.1011], ["N", 0.4201, 0.3154, 0.3185], ["N", 0.953, 0.1174, 0.2444], ["N", 0.8643, 0.5306, 0.9896], ["Si", 0.4941, 0.4771, 0.5665], ["N", 0.7609, 0.9701, 0.3348], ["Al", 0.2243, 0.8885, 0.1208], ["Si", 0.0314, 0.2472, 0.2179], ["Al", 0.2212, 0.5401, 0.8625], ["Si", 0.8126, 0.9864, 0.0025], ["Al", 0.4227, 0.2485, 0.471], ["Al", 0.9538, 0.5969, 0.5498], ["Al", 0.1037, 0.4384, 0.1147], ["N", 0.0074, 0.0301, 0.6726], ["N", 0.3221, 0.8849, 0.8185], ["Si", 0.1412, 0.6748, 0.0653], ["Al", 0.2886, 0.4402, 0.6161], ["N", 0.6561, 0.227, 0.8229], ["N", 0.2281, 0.1432, 0.6706], ["N", 0.609, 0.5433, 0.6372], ["N", 0.4044, 0.9692, 0.6244], ["Si", 0.8711, 0.0678, 0.6127], ["Al", 0.0574, 0.3872, 0.7282], ["N", 0.7416, 0.6966, 0.7698], ["N", 0.2919, 0.9362, 0.2725], ["N", 0.8676, 0.7547, 0.3462], ["Si", 0.8907, 0.2829, 0.52], ["Al", 0.0662, 0.8878, 0.606], ["Al", 0.4882, 0.5893, 0.8961], ["Si", 0.3679, 0.677, 0.464], ["N", 0.3517, 0.0964, 0.4546], ["N", 0.184, 0.9369, 0.5226], ["N", 0.7169, 0.0945, 0.0376], ["Si", 0.2482, 0.7663, 0.8579], ["Si", 0.8415, 0.4369, 0.1017], ["N", 0.4448, 0.8116, 0.4443], ["N", 0.7483, 0.7292, 0.1256], ["Al", 0.512, 0.4642, 0.3172], ["N", 0.9642, 0.387, 0.1844], ["Si", 0.6735, 0.3622, 0.8972], ["N", 0.4981, 0.062, 0.2378], ["N", 0.5576, 0.4498, 0.923], ["Si", 0.4203, 0.9429, 0.194], ["Si", 0.9976, 0.7264, 0.2957], ["N", 0.9557, 0.3613, 0.4159], ["N", 0.5566, 0.8007, 0.7292], ["Si", 0.6368, 0.6923, 0.6558], ["N", 0.2718, 0.1499, 0.9391], ["Al", 0.5757, 0.4138, 0.076], ["N", 0.424, 0.6018, 0.3401], ["N", 0.165, 0.6774, 0.7727], ["Al", 0.2637, 0.3285, 0.2668], ["N", 0.9483, 0.7352, 0.8859], ["N", 0.8673, 0.1358, 0.4778], ["Al", 0.5164, 0.735, 0.3181], ["Si", 0.6448, 0.7884, 0.8517], ["N", 0.7962, 0.5105, 0.2255], ["N", 0.9033, 0.9119, 0.1093], ["N", 0.506, 0.8151, 0.1768], ["N", 0.0601, 0.2226, 0.8063], ["N", 0.2356, 0.6929, 0.402], ["N", 0.7921, 0.952, 0.6269], ["N", 0.0173, 0.6011, 0.3909], ["N", 0.5837, 0.0209, 0.4683], ["Al", 0.707, 0.9285, 0.4971], ["Al", 0.8396, 0.5543, 0.8329], ["N", 0.3809, 0.5785, 0.5777], ["Al", 0.4042, 0.7602, 0.0408], ["Al", 0.0072, 0.8728, 0.9555], ["N", 0.7133, 0.7624, 0.545], ["Al", 0.8047, 0.8458, 0.2332], ["N", 0.7696, 0.3364, 0.5833], ["N", 0.7714, 0.4131, 0.8043], ["N", 0.3074, 0.184, 0.1818], ["Si", 0.0241, 0.6771, 0.7682], ["N", 0.2676, 0.7162, 0.1341], ["N", 0.4184, 0.3484, 0.5941], ["Si", 0.0901, 0.3224, 0.4577], ["N", 0.5708, 0.5297, 0.1798], ["Si", 0.4502, 0.9108, 0.7516], ["N", 0.7221, 0.1918, 0.2706]]}, "run_times": ["r²SCAN and HSE06 on the channel's crystal in our DFT code (8 atoms): 26 s on 16 vCPUs (Intel Xeon).", "melt, quench and vibrations of the glass with PET-MAD, 6 runs (130 atoms): 1,259 to 3,785 s each on 4 vCPUs (AMD EPYC, Intel Xeon).", "r²SCAN relaxation of the glass in our DFT code, 5 runs (130 atoms): 117 to 394 s each on 16 vCPUs (AMD EPYC, Intel Xeon).", "levels of the glass in our DFT code, once with HSE06 and twice with dielectric-dependent PBE0, 5 runs (130 atoms): 137 to 277 s each on 16 vCPUs (AMD EPYC, Intel Xeon).", "r²SCAN relaxation of the glass in our DFT code, with no result: 255 s on 16 vCPUs (Intel Xeon).", "melt and quench of the insulator on the channel with PET-MAD, 10 runs (259 atoms): 1,031 to 1,644 s each on 16 vCPUs (AMD EPYC, Intel Xeon).", "r²SCAN relaxation of the stack in our DFT code, 10 runs (259 atoms): 80 to 393 s each on 16 vCPUs (AMD EPYC)."]}